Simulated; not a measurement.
{"formula": "Ba3AuSi2", "space_group": "P2_1/c", "property": "relaxed structure and formation energy", "method": {"name": "r²SCAN", "program": "dft", "known_error": "On alloys and other crystals with few anions or none in our tests, it missed measured formation enthalpies by 0.05 eV per atom and volumes by 1.5% on average. Its competing phases and elements may have used any of our builds. Put on one zero, their energies agreed within 0.13 meV per atom in nine of ten, but about one magnetic run in fifty ended in another state."}, "notes": ["A learned potential took the relaxation's first steps, and DFT finished it. No distortion of lower symmetry was looked for, except any that an order of spins or orbitals brings, so the crystal may be unstable against one.", "The values with spin–orbit coupling rest on a further run, with no atom moved and the spins started along c. All the others leave it out.", "The hull is built from a list of measured and predicted phases of these elements, in the same method. Most of those were relaxed by a learned potential and then loosely by DFT, which in a few left the potential's cell as it was.", "In our tests the cohesive energies of 22 transition metals missed by 0.4 eV per atom on average, and a compound carries its elements' errors in proportion.", "The states at the Fermi level are averaged over about 0.1 eV.", "A label such as Ba1 counts that element's sites, in the structure's order.", "The formation energy is relative to bcc Ba, fcc Au and diamond Si.", "Our list of phases has no other structure of this formula, so none was compared."], "caution": "Some of these results are doubtful; see the notes after them.", "structure": {"cell": {"a": 6.614, "b": 11.223, "c": 11.22, "beta": 107.28}, "sites": [["Ba", "4e", 0.1776, 0.2283, 0.347], ["Ba", "4e", 0.209, 0.6163, 0.9678], ["Ba", "4e", 0.2852, 0.5161, 0.6002], ["Au", "4e", 0.3876, 0.7104, 0.2772], ["Si", "4e", 0.1971, 0.5139, 0.2676], ["Si", "4e", 0.358, 0.1226, 0.6445]], "relaxed_in": "r²SCAN", "before_relaxation": {"source": "a calculated one from the Alexandria database", "space_group": "P2_1/c", "cell": {"a": 6.602, "b": 11.407, "c": 11.214, "beta": 107.06}, "sites": [["Ba", "4e", 0.1771, 0.2271, 0.3428], ["Ba", "4e", 0.2127, 0.6108, 0.9697], ["Ba", "4e", 0.2915, 0.5308, 0.5988], ["Au", "4e", 0.3951, 0.7042, 0.2862], ["Si", "4e", 0.1961, 0.5096, 0.2677], ["Si", "4e", 0.354, 0.1254, 0.6399]]}}, "values": {"formation_energy_eV_per_atom": -0.534, "energy_above_hull_meV_per_atom": 83, "cohesive_energy_eV_per_atom": 3.68, "band_gap_eV": 0.0, "states_at_fermi_level_per_eV_per_atom": 0.49, "unenhanced_sommerfeld_coefficient_mJ_per_K2_per_mol_of_atoms": 1.16, "density_g_per_cm3": 5.56, "volume_Å3_per_atom": 33.13, "magnetic_order": "ferromagnetic", "kind_of_order_is_decided_in_this_method": false, "net_moment_μB_per_formula_unit": 0.69, "formation_energy_with_spin_orbit_eV_per_atom": -0.541, "band_gap_with_spin_orbit_eV": 0.0, "states_at_fermi_level_with_spin_orbit_per_eV_per_atom": 0.5, "dimensions_of_bonding": 3, "is_polar": false, "nearest_neighbours_Å": {"Au–Si": 2.5, "Si–Si": 2.5, "Ba–Si": 3.31}, "neighbours": {"Ba1": "4 Si at 3.32 to 3.42 Å, 2 Au at 3.55 and 3.59 Å and 6 Ba at 3.95 to 4.22 Å", "Ba2": "5 Si at 3.31 to 3.58 Å, 2 Au at 3.35 and 3.48 Å and 5 Ba at 3.95 to 4.17 Å", "Ba3": "4 Si at 3.32 to 3.91 Å, 2 Au at 3.36 and 3.61 Å and 4 Ba at 3.79 to 4.22 Å [1 more Si at 4.45 Å]", "Au": "2 Si at 2.50 and 2.53 Å (161° apart) and 6 Ba at 3.35 to 3.61 Å", "Si1": "1 Si at 2.50 Å, 1 Au at 2.53 Å (Si–Si–Au 106°) and 7 Ba at 3.32 to 3.91 Å", "Si2": "1 Au at 2.50 Å, 1 Si at 2.50 Å (Au–Si–Si 128°) and 6 Ba at 3.31 to 3.58 Å"}, "lowest_mixture_of_other_formulas": [{"formula": "BaSi", "space_group": "Cmcm", "share_of_atoms": 0.667, "formation_energy_eV_per_atom": -0.531, "structure_is_from": "the Materials Project"}, {"formula": "BaAu", "space_group": "Pnma", "share_of_atoms": 0.333, "formation_energy_eV_per_atom": -0.789, "structure_is_from": "the Materials Project"}], "energy_above_that_mixture_meV_per_atom": 83}, "notes_on_the_results": {"notes": ["Without a learned potential's first steps, DFT ends in a similar structure, which isn't clearly lower.", "The magnetic order is undecided, since the lowest states are too close to rank with confidence. DFT often gives a metal weak moments that the real one lacks, so this one's may not be real."]}, "run_times": {"relaxation_and_ground_state": ["The learned potential PET-MAD, first guess at the structure, which DFT may not use (24 atoms): 22 s on 4 vCPUs (AMD EPYC).", "r²SCAN single point (24 atoms, 12 k-points, spin-polarised): 1.7 min on 4 vCPUs (Intel Xeon).", "r²SCAN single point, 27 runs: from 7 s (24 atoms, 48 k-points, light settings) to 2.2 min (24 atoms, 48 k-points, spin-polarised, light settings) on 16 vCPUs, summing to 17 min.", "r²SCAN relaxation, 4 runs (24 atoms): from 10 s (24 k-points, 4 steps) to 65 s (48 k-points, spin-polarised, 7 steps) on 16 vCPUs (AMD EPYC), summing to 2.0 min.", "r²SCAN single point with band energies, 4 runs (24 atoms, 144 k-points, spin-polarised): from 53 s (bands at 25 k-points) to 3.4 min (bands at 123 k-points) on 16 vCPUs, summing to 7.5 min.", "r²SCAN single point with density of states (24 atoms, 36 k-points, 288-point k-mesh for the density of states, spin-polarised): 62 s on 16 vCPUs (AMD EPYC).", "r²SCAN+SOC single point with density of states (24 atoms, 36 k-points, 288-point k-mesh for the density of states): 4.7 min on 16 vCPUs (AMD EPYC).", "Together these used 8.7 vCPU-hours."]}}